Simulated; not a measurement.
{"formula": "HfIn", "space_group": "P4/mmm", "property": "surface energy and work function", "of": {"face": "(1 0 0)", "terminations": ["Hf, with In at 1.55 Å beneath it as cut", "In, with Hf at 1.55 Å beneath it as cut"]}, "method": {"name": "r²SCAN on a slab", "program": "dft", "known_error": "In our r²SCAN tests, work functions were 0.2 eV too low on average and up to 0.7 (37 faces of 16 crystals), and five elements' mean surface energies within 21% of measurement; compounds' are untested."}, "notes": ["The surface stress is rough: in our test on one face of a metal, it went from 0.8 to 1.9 N/m with the mesh and the thickness.", "The cut breaks 29.0 Hf–In (3.12 Å), 7.3 Hf–Hf (3.10 Å) and 7.3 In–In (3.10 Å) bonds per nm², for the two new faces together.", "The slab's two sides differ, so its energy and stress are their means, and any pair of numbers is in the order of the terminations.", "The slab is bare and stoichiometric. A learned potential (PET-OMat) chose its cut and starting positions, from which r²SCAN relaxed it, with its middle held. A reconstruction may have been missed, and no other thickness was tried.", "The values leave out spin–orbit coupling."], "caution": "The crystal's structure or ground state is in some doubt; see the notes after the results.", "structure": {"cell": {"a": 3.1, "c": 4.442}, "sites": [["Hf", "1a", 0, 0, 0], ["In", "1d", 0.5, 0.5, 0.5]], "relaxed_in": "r²SCAN", "starting_structure": "a calculated one, made by putting other elements into a structure from the Materials Project or the Crystallography Open Database and relaxing it with the learned potential PET-OMat", "slab": {"atoms": 10, "thickness_A": 15.5, "surface_cell": {"a": 3.1, "b": 4.44, "gamma": 90.0}}}, "values": {"mean_surface_energy_J_per_m2": 1.69, "work_function_eV": [3.37, 4.15], "mean_tensile_surface_stress_averaged_over_directions_N_per_m": 0.7, "outer_atoms_move_out_from_slab_middle_A": [{"Hf": -0.18}, {"In": -0.03}]}, "ground_state": {"method": "r²SCAN", "program": "dft", "energy_above_hull_meV_per_atom": 0, "magnetic_order": "none"}, "notes_on_the_results": {"notes": ["Another cut of this face gives 1.54 J/m².", "The remaining notes are on the crystal's structure and ground state.", "Learned potentials relaxed some other structures of this formula and put them higher, and DFT didn't calculate them, so one may still be lower."]}, "run_times": {"this_property": ["The learned potential PET-OMat, first guess at the structure, which DFT may not use (2 atoms): 9 s on 4 vCPUs (AMD EPYC).", "The learned potential PET-OMat, screening and relaxations of candidate slabs, 3 runs (at most 112 atoms): from 16 s (1 face) to 63 s (12 faces) on 16 vCPUs (AMD EPYC), summing to 98 s.", "r²SCAN relaxation in a fixed cell, 2 runs (cell with vacuum, 4 steps): 15 s (12 atoms, 84 k-points) and 58 s (10 atoms, 108 k-points) on 16 vCPUs.", "r²SCAN relaxation in a fixed cell, 2 runs (cell with vacuum, 4 steps): 47 s (8 atoms, 144 k-points) and 82 s (20 atoms, 60 k-points) on 4 vCPUs (Intel Xeon).", "r²SCAN single point, 8 runs: from 15 s (2 atoms, 4,680 k-points) to 2.8 min (20 atoms, 126 k-points, cell with vacuum) on 4 vCPUs, summing to 7.5 min.", "Together these used 85 vCPU-minutes.", "These runs were for 4 cuts of its faces together."]}}